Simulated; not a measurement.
{"formula": "VPt12Ga3", "space_group": "P4/mmm", "property": "orbital make-up of the electronic states", "method": {"name": "r²SCAN, with Löwdin's projections of the states", "program": "our DFT code", "known_error": "In our tests on 61 crystals, our DFT code and VASP agreed within 0.05 eV on a centre and 1 point on a share nine times in ten, but another choice of orbitals often changes a share by 10 to 60% of itself, and typically moves a centre by 0.1 eV, or by 0.3 for an early metal's d and 0.7 for a metal's p."}, "notes": ["Our DFT code projects the states on free atoms' orbitals, made orthogonal by Löwdin's method, and our own script averages over energy, so counts and shares are approximate.", "A shell's centre is the mean energy of the middle 80% of its filled states, over all its element's atoms, and its marks are the means around their 10% and 90% points. Its count includes its share of the bonds, so a formally empty shell has one too.", "Energies are from the Fermi level, and states are counted down to −12 eV, or −17 for V 3d, Ga 4s and Ga 4p. A shell may have gaps between its marks, so its centre is a mean and needn't be a level. Weight in a distant band can pull a mark far out, and the centre too.", "Densities of states are of both spins, and are converged to about 5%, except beside narrow peaks and in dips. Those at the Fermi level are averaged over about 0.1 eV, so beside a steep edge they take in its tail.", "The rest of the states lies in shells that aren't named, such as most elements' outer s, or in no orbital, as between the atoms. Most metals' empty p shells aren't projected on, so their neighbours' counts and shares take in part of that weight.", "These states are calculated without spin–orbit coupling, which would split Pt 5d.", "The remaining notes are on the crystal's structure and ground state.", "r²SCAN can give a metal moments that are too large, or that the real one lacks, and can choose the wrong order."], "caution": "The crystal's structure or ground state is in some doubt; see the notes after the results.", "structure": {"cell": {"a": 3.906, "c": 15.613}, "sites": [["V", "1a", 0, 0, 0], ["Pt", "1c", 0.5, 0.5, 0], ["Pt", "1d", 0.5, 0.5, 0.5], ["Pt", "2h", 0.5, 0.5, 0.2481], ["Pt", "4i", 0, 0.5, 0.122], ["Pt", "4i", 0, 0.5, 0.3746], ["Ga", "1b", 0, 0, 0.5], ["Ga", "2g", 0, 0, 0.2536]], "relaxed_in": "r²SCAN", "starting_structure": "a calculated one from the Alexandria database"}, "values": {"filled_shells": {"V 3d": {"electrons_per_atom": 3.7, "centre_eV": -2.42, "lower_mark_eV": -5.8, "upper_mark_eV": -0.4}, "Pt 5d": {"electrons_per_atom": 8.9, "centre_eV": -3.61, "lower_mark_eV": -6.2, "upper_mark_eV": -1.2}, "Ga 4s": {"electrons_per_atom": 1.3, "centre_eV": -6.9, "lower_mark_eV": -9.8, "upper_mark_eV": -0.9}, "Ga 4p": {"electrons_per_atom": 2.1, "centre_eV": -5.02, "lower_mark_eV": -8.0, "upper_mark_eV": -1.7}}, "states_at_the_fermi_level_per_eV_per_atom": 0.66, "mean_states_per_eV_per_atom_in_ranges_from_the_fermi_level": {"−1.5 to 0 eV": 0.79, "−0.3 to 0 eV": 0.69, "0 to 0.3 eV": 0.53, "0 to 1.5 eV": 0.46}, "shares_at_the_fermi_level_percent": {"Pt 5d": 83, "V 3d": 9, "Ga 4p": 2, "Ga 4s": 1, "the rest": 5}, "states_at_the_fermi_level_per_eV_per_atom_of_its_element": {"V 3d": 0.94, "Pt 5d": 0.73, "Ga 4s": 0.046, "Ga 4p": 0.08}}, "ground_state": {"method": "r²SCAN", "program": "our DFT code", "energy_above_hull_meV_per_atom": 4, "magnetic_order": "antiferromagnetic", "kind_of_order_is_decided_in_this_method": false}, "notes_on_the_results": {"notes": ["Within 1.5 eV of the Fermi level the density of states, per eV and atom and averaged over about 0.1 eV, is highest (1.09) at the lower end of that range. Within 1.5 eV of the Fermi level it is lowest (0.22) at +0.60 eV.", "The remaining notes are on the crystal's structure and ground state.", "The magnetic order is undecided, since the lowest states are too close to rank with confidence."]}, "run_times": {"this_property": ["Our DFT code, r²SCAN single point with density of states (32 atoms, 243 k-points, 867-point k-mesh for the density of states, spin-polarised): 2.2 min on 16 vCPUs (AMD EPYC)."]}}